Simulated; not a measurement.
{"formula": "Bi2TeS5", "space_group": "Cmcm", "property": "Seebeck coefficient against doping and temperature", "of": {"carriers": "electrons"}, "method": {"name": "Boltzmann equation at a constant relaxation time, on HSE06's bands with spin–orbit coupling, as our own script fitted them to its levels and r²SCAN's", "program": "The DFT code and BoltzTraP2 26.3.1", "known_error": "In our tests on 16 doped crystals with gaps under 1 eV in r²SCAN, it missed 66 measured coefficients by 20 μV/K in the median, and nine in ten by under 70. Our checks add no k-points between the lines that a note describes, so a value can occasionally be off by several times what they show, above all where many bands cross near an edge, as in a supercell."}, "notes": ["The undoped values hang on the gap, and the coefficient above all on the assumption that electrons and holes have the same relaxation time. At 300 K they hold only for a perfect crystal, since a real one's defects can outnumber so few carriers.", "Each mass is that of one parabolic band with as many electrons and the same conductivity or Seebeck coefficient. Those are of the electrons alone, and count the undoped crystal's own among them.", "While one sign of carrier conducts, the coefficient depends on how the relaxation time changes with energy, and not on its length. The second set of values has scattering in proportion to the density of states, which in doped crystals missed measurements by more, nearly always falling short, and sometimes had the wrong sign.", "The highest power factor is sought among the dopings of 10¹⁷ to 10²¹ per cm³ that give the coefficient the carriers' own sign, and leave the Fermi level within 0.5 eV of the gap.", "Doping only moves the Fermi level in the static crystal's bands, which is crude at 10²¹ per cm³. Phonon drag and polarons are left out, and whether the crystal can be so doped or so heated isn't calculated.", "The remaining notes are on the crystal's structure and ground state.", "The ground state's two gaps alone don't show whether spin–orbit coupling has inverted the bands.", "Without spin–orbit coupling, the gap in r²SCAN+rVV10 of a compound of Pb, Bi or Po can be far wider than the real one, as it is in PbTe and Bi₂Te₃."], "caution": "Some of these results are doubtful; see the notes after them.", "values": {"net_doping_per_cm3": [1e+18, 1e+19, 1e+20, 1e+21], "seebeck_coefficient_microvolt_per_K": {"300 K": [-463, -265, -82, -8], "600 K": [-490, -330, -139, -17], "900 K": [-275, -332, -179, -28]}, "seebeck_coefficient_with_scattering_by_density_of_states_microvolt_per_K": {"300 K": [-446, -250, -66, -14], "600 K": [-489, -307, -113, -20], "900 K": [-369, -325, -148, -24]}, "seebeck_coefficient_by_axis_microvolt_per_K": {"a": {"300 K": [-464, -266, -83, -8], "600 K": [-493, -331, -141, -18], "900 K": [-286, -336, -181, -29]}, "b": {"300 K": [null, null, null, null], "600 K": [null, null, null, null], "900 K": [209, null, null, null]}, "c": {"300 K": [-454, -256, -69, null], "600 K": [-476, -308, -110, null], "900 K": [-264, -300, -136, null]}}, "conductivity_over_relaxation_time_1e18_per_ohm_m_s": {"300 K": [0.19, 1.9, 17, 100], "600 K": [0.19, 1.7, 16, 96], "900 K": [0.85, 1.8, 15, 92]}, "conductivity_over_relaxation_time_by_axis_1e18_per_ohm_m_s": {"a": {"300 K": [0.52, 5.2, 49, 300], "600 K": [0.54, 4.8, 46, 280], "900 K": [2.4, 5.2, 42, 270]}, "b": {"300 K": [null, null, null, null], "600 K": [null, null, null, null], "900 K": [0.052, null, null, null]}, "c": {"300 K": [0.036, 0.35, 3.0, null], "600 K": [0.033, 0.29, 2.5, null], "900 K": [0.12, 0.27, 2.0, null]}}, "undoped_seebeck_coefficient_microvolt_per_K": {"300 K": -494, "600 K": -327, "900 K": -248}, "undoped_seebeck_coefficient_with_scattering_by_density_of_states_microvolt_per_K": {"300 K": -745, "600 K": -504, "900 K": -369}, "undoped_seebeck_coefficient_by_axis_microvolt_per_K": {"a": {"300 K": -523, "600 K": -342, "900 K": -260}, "b": {"300 K": 560, "600 K": 322, "900 K": 254}, "c": {"300 K": -620, "600 K": -371, "900 K": -242}}, "undoped_conductivity_over_relaxation_time_1e18_per_ohm_m_s": {"300 K": 8.7e-05, "600 K": 0.07, "900 K": 0.79}, "undoped_conductivity_over_relaxation_time_by_axis_1e18_per_ohm_m_s": {"a": {"300 K": 0.00024, "600 K": 0.19, "900 K": 2.2}, "b": {"300 K": 8.3e-06, "600 K": 0.0055, "900 K": 0.054}, "c": {"300 K": 1.5e-05, "600 K": 0.011, "900 K": 0.11}}, "undoped_carriers_of_each_sign_per_cm3": {"300 K": 330000000000000.0, "600 K": 3.1e+17, "900 K": 4e+18}, "fermi_level_above_the_conduction_band_bottom_eV": {"300 K": [-0.08, -0.02, 0.09, 0.48], "600 K": [-0.2, -0.08, 0.07, 0.48], "900 K": [-0.23, -0.16, 0.04, 0.48]}, "conductivity_mass_in_electron_masses": {"300 K": [0.15, 0.15, 0.16, 0.28], "600 K": [0.16, 0.16, 0.17, 0.29], "900 K": [0.18, 0.18, 0.19, 0.31]}, "seebeck_mass_in_electron_masses": {"300 K": [0.79, 0.77, 0.62, null], "600 K": [0.65, 0.65, 0.59, 0.28], "900 K": [0.6, 0.6, 0.57, 0.31]}, "highest_power_factor_over_relaxation_time_1e10_W_per_m_K2_s": {"300 K": 17, "600 K": 32, "900 K": 48}, "doping_at_that_power_factor_per_cm3": {"300 K": 3e+19, "600 K": 7e+19, "900 K": 1e+20}, "seebeck_coefficient_at_that_power_factor_microvolt_per_K": {"300 K": -168, "600 K": -169, "900 K": -167}, "gap_of_these_bands_eV": 0.59}, "structure": {"cell": {"a": 5.502, "b": 13.951, "c": 12.69}, "sites": [["Bi", "8f", 0, 0.1678, 0.0675], ["Te", "4c", 0, 0.8341, 0.25], ["S", "4c", 0, 0.2904, 0.25], ["S", "8f", 0, 0.0522, 0.6133], ["S", "8f", 0, 0.3144, 0.5579]], "relaxed_in": "r²SCAN+rVV10", "starting_structure": "a calculated one from the Alexandria database"}, "ground_state": {"method": "r²SCAN+rVV10", "program": "dft", "energy_above_hull_meV_per_atom": 122, "magnetic_order": "none"}, "notes_on_the_results": {"notes": ["The bands are r²SCAN's, corrected by a fit to HSE06's own levels at 36 k-points. Near the edges the fit misses a point that is left out of it by about 6 meV, on average.", "The bands have a gap of 0.59 eV, against a gap of 0.39 eV in r²SCAN with spin–orbit coupling. HSE06 was made self-consistent on a thin k-mesh, which can widen a narrow gap by about 0.05 eV.", "The sums count the calculated bands' states within 1.2 eV of the band edges, with BoltzTraP2's limit on the Fermi function's argument (fd._FD_XMAX) set to 60. For the second set, our script finds the mean squared velocity at each energy in bins of 0.005 meV, on up to eight randomly shifted k-meshes.", "BoltzTraP2 interpolated the bands from 996 k-points that symmetry leaves distinct, and misses further points near the edges by about 1 meV. The crystal's lattice planes lie up to 12.7 Å apart, so each k-point near a band edge was put on a line of 16 across the zone, at right angles to those planes. As a check, the sums were repeated with lines of half as many, and with a Fourier series that is smoother from one line to the next, each time with other random shifts. That changes the given tables of Seebeck coefficients and conductivities by 3% or less, with a coefficient's size taken as at least 86 μV/K and at most 500. The values along an axis are null wherever it conducts under 2% as well as the best, since the fit's errors of a few meV can exceed the bands' own dispersion along it. A Seebeck mass is also null where the coefficient is under 10 μV/K in size.", "The undoped crystal's own electrons and holes change the coefficient by 10 μV/K or more up to 10¹⁸ per cm³ at 600 K and up to 10¹⁹ at 900 K, and the second set's often at heavier doping and lower temperature too. Those values hang on the gap, and on giving electrons and holes the same relaxation time.", "The values without an axis are for grains of all orientations side by side. It can conduct under 5% as well along b and along c as it does at best, so the coefficient there is of little use, and a few carriers of the other sign can set it."]}, "run_times": {"this_property": ["r²SCAN single point, 2 runs (16 atoms): 19 s (24 k-points) and 22 s (80 k-points) on 4 vCPUs.", "r²SCAN single point with band energies, 2 runs (16 atoms, 48 k-points): 8 s (bands at 23 k-points) and 18 s (bands at 73 k-points) on 16 vCPUs (AMD EPYC).", "r²SCAN single point with band energies, 2 runs (16 atoms, 48 k-points, bands at 10 k-points): 17 to 18 s each on 4 vCPUs (AMD EPYC).", "r²SCAN+SOC single point with band energies, 9 runs (16 atoms, 48 k-points): from 11 s (bands at 6 k-points) to 1.8 min (bands at 65 k-points) on 16 vCPUs, summing to 7.7 min.", "Gaussian-process model of a hybrid's correction to the bands, 3 runs: 3 to 4 s each on 4 vCPUs (AMD EPYC), summing to 10 s.", "HSE06+SOC single point with band energies, 3 runs (16 atoms, 12 k-points, light settings): from 59 s to 90 s (both of those: bands at 9 k-points) on 32 vCPUs, summing to 4.0 min.", "r²SCAN+SOC single point with band energies, 6 runs (16 atoms, 48 k-points): from 52 s to 3.0 min (both of those: bands at 90 k-points) on 16 vCPUs (Intel Xeon), summing to 12 min.", "BoltzTraP2, band interpolation and Boltzmann transport, 3 runs (16 atoms, 13 bands): from 24 s to 28 s (both of those: 996 irreducible k-points) on 4 vCPUs (AMD EPYC), summing to 78 s.", "Together these used 7.7 vCPU-hours."]}}